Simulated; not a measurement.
{"formula": "Pd2PtSn4", "space_group": "C2/m", "property": "optical response and colour of a metal", "method": {"name": "r²SCAN", "program": "dft", "known_error": "In our tests on 21 metals, its reflectance near 633 nm missed the measured one by 4 percentage points in the median, but by 19 to 28 in copper, TiN and AuAl₂, and in an earlier test by 38 in VN."}, "notes": ["The spectrum is that of independent particles, without local fields or spin–orbit coupling. The free electrons' damping isn't calculated, but taken as 0.1 eV. The transitions between bands are smeared by 0.1 eV, and their lifetimes, which would smooth peaks and dips, are left out.", "A reflectance is a flat surface's at normal incidence, and the colour is that of its mirror reflection in daylight. They and ε are means over polarisations. The film is free-standing and has that mean ε, and the sunlight is AM1.5G. The sphere is far smaller than the wavelength, and a value for a range is a mean over photon energy.", "The lowest plasmon is taken as the first energy at which ε₁ rises through zero with an ε₂ under 2, or under 5 if that zero is sharp. The strongest peak of energy loss can lie far higher. Over 8 eV ε₁ often grazes zero, so the plasmon can be many eV wide, and another zero could have counted. Its energy hasn't been tested against measurement."], "caution": "The crystal's structure or ground state is in some doubt; see the notes after the results.", "structure": {"cell": {"a": 13.185, "b": 3.81, "c": 6.673, "beta": 117.29}, "sites": [["Pd", "4i", 0.2531, 0, 0.2954], ["Pt", "2a", 0, 0, 0], ["Sn", "4i", 0.0979, 0, 0.4569], ["Sn", "4i", 0.3639, 0, 0.038]], "relaxed_in": "r²SCAN", "starting_structure": "a calculated one from the Alexandria database"}, "values": {"unscreened_plasma_energy_of_free_electrons_eV": 5.26, "least_unscreened_plasma_energy_over_polarisations_eV": 4.1, "polarisation_of_plasmon_and_onset": "in the direction in which the crystal conducts best", "lowest_plasmon_eV": 14.59, "interband_onset_eV": null, "reflectance_percent": {"450 nm": 57, "550 nm": 61, "633 nm": 63, "650 nm": 64}, "permittivity_at_633_nm": {"ε1": -6.3, "ε2": 20}, "interband_ε2": {"0.5 eV": 65, "0.75 eV": 58, "1 eV": 43, "1.25 eV": 32, "1.5 eV": 26, "2 eV": 20, "3 eV": 14, "5 eV": 7.1}, "plasmonic_quality_−ε1/ε2_at_633_nm": 0.31, "colour_CIELAB": {"L*": 82, "a*": 1, "b*": 4, "C*": 4}, "sunlight_absorbed_by_an_opaque_piece_percent": 34, "daylight_through_a_10_nm_film_percent": 23, "width_of_hyperbolic_range_eV": 0.0, "absorption_of_a_small_sphere_in_water_um2_per_um3": {"400 to 700 nm": 16, "700 to 1350 nm": 3.8}, "mean_interband_ε2_from_800_to_2500_nm": 44}, "ground_state": {"method": "r²SCAN", "program": "dft", "energy_above_hull_meV_per_atom": 52, "magnetic_order": "none"}, "notes_on_the_results": {"notes": ["The free electrons' plasma energy is 5.26 eV (6.2 along b, 5.3 at 22° from c and 4.1 at 49° from a). The plasmon is given for light polarised in the direction in which the crystal conducts best. With the transitions between bands, the lowest plasmon lies at 14.59 eV, where that polarisation's ε₁ rises through zero and ε₂, with the free electrons' part, is 1.1.", "For light polarised in the direction in which the crystal conducts best, the ε₂ of the transitions between bands is already over 1 at 0.3 eV, the lowest energy that is looked at, so no onset is given. A clear window, in which it stays under 1 just above the plasmon, is looked for only where the plasmon lies under 5 eV.", "At 633 nm, by axis, ε is −13 + 15i along b, −9.3 + 20i at 3° from c and 3.8 + 26i nearly perpendicular to the bc plane. Depending on the polarisation, the reflectance runs from 56 to 71%, a contrast of 15 points.", "The absorption of a small sphere of it in water has no strong, clear peak between 0.5 and 5 eV, but rises to 77 μm² per μm³ by 5 eV. The sphere's plasmon needs ε₁ near −3.5 and a small ε₂.", "From 0.92 eV to 2.14 eV, ε₁ is negative for one polarisation and positive for another. But to count as hyperbolic it has to be larger in size than ε₂ in both, and no such range is 0.05 eV wide. Within that stretch it comes nearest at 1.44 eV, where ε is −26 + 28i along b and 7.6 + 27i nearly perpendicular to the bc plane.", "The remaining notes are on the crystal's structure and ground state.", "Another structure of this formula, one from Alexandria in space group R-3m, lies 28 meV per atom below the crystal."]}, "run_times": {"this_property": ["r²SCAN single point with independent-particle optics (7 atoms, 480 k-points, 240-point k-mesh for the optics, 116 bands, k·p interpolation between the k-points): 1.7 min on 4 vCPUs (AMD EPYC)."]}}